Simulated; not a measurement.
{"formula": "Te4O9", "space_group": "R-3", "property": "vacancy", "of": {"defect": "O vacancy", "site": ["O", "18f", 0.0187, 0.1736, 0.2593], "charge": 0}, "method": {"name": "r²SCAN+rVV10 supercell, relaxed in a fixed cell", "program": "dft", "known_error": "In 25 pure metals the vacancy's energy was 0.3 eV from the measured one on average and up to 1.1 eV off, and O's in twelve oxides 0.8 eV and up to 1.9; no alloy or metallic compound was checked, and of magnetic compounds only two oxides, whose O vacancies were 0.3 and 0.9 eV too high."}, "notes": ["It is in a supercell of 104 atoms that repeats every 11.8 Å.", "In the compound the chemical potential of O is at most its element's, and wherever it is lower, the vacancy costs less by as much.", "Only the neutral defect was calculated, though in a crystal with a gap a charged one may cost less.", "An element's sites are numbered in the order in which the structure lists them.", "The values leave out spin–orbit coupling.", "The remaining notes are on the crystal's structure and ground state.", "The gap in r²SCAN+rVV10 is typically 20 to 30% too narrow, by our tests."], "structure": {"cell": {"a": 9.327, "c": 14.463}, "sites": [["Te", "6c", 0, 0, 0.1817], ["Te", "18f", 0.0214, 0.2847, 0.5808], ["O", "18f", 0.0187, 0.1736, 0.2593], ["O", "18f", 0.0303, 0.7713, 0.5461], ["O", "18f", 0.0328, 0.1795, 0.9004]], "relaxed_in": "r²SCAN+rVV10", "starting_structure": "a measured one from the Crystallography Open Database"}, "values": {"formation_energy_with_its_atom_put_in_its_element_eV": 2.12, "the_same_with_no_atom_moved_eV": 3.05, "element_as": "O₂ molecules", "change_of_net_moment_muB": 0.0}, "ground_state": {"method": "r²SCAN+rVV10", "program": "dft", "energy_above_hull_meV_per_atom": 0, "magnetic_order": "none"}, "notes_on_the_results": {"notes": ["Of the sites that DFT relaxed, the cheapest is O1.", "Relaxing moves the nearest atoms: 2 Te by between 0.13 Å inwards and 0.13 Å outwards.", "The crystal's gap in r²SCAN+rVV10 is 2.81 eV, and the vacancy leaves 2.0 electrons in it, about 0.6 eV above the valence band.", "A learned potential (PET-OMat) gave DFT its first guesses, and found no other low minimum by pushing the atoms around this vacancy. Also relaxed: O3, 0.44 eV higher (its largest move is Te's 0.33 Å, its tightest new contact is Te–Te at 3.13 Å and its highest filled level lies about 0.3 eV above the valence band); O2, 0.73 eV higher (its largest move is Te's 0.23 Å and its highest filled level lies about 1.2 eV above the valence band)."]}, "run_times": {"this_property": ["The learned potential PET-OMat, relaxations of a supercell with a vacancy (103 atoms, 3 defect positions): 89 s on 16 vCPUs (Intel Xeon).", "r²SCAN+rVV10 relaxation in a fixed cell, 5 runs (4 k-points): from 7.9 min (104 atoms, 4 steps) to 14 min (103 atoms, 12 steps) on 16 vCPUs, summing to 58 min.", "r²SCAN+rVV10 single point, 13 runs: from 6 s (26 atoms, 108 k-points) to 5.4 min (103 atoms, 4 k-points, spin-polarised) on 16 vCPUs, summing to 34 min.", "r²SCAN+rVV10 single point (26 atoms, 16 k-points): 10 s on 4 vCPUs (AMD EPYC).", "Together these used 25 vCPU-hours.", "Its runs, timed or not, include those on the perfect crystal, but not any shared ones behind its element's energy."]}}